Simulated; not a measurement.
{"title": "The resistivity that dilute C adds to Rh2Si", "method": "Plane-wave PAW DFT in our DFT code, at 570 eV with a Fermi–Dirac smearing of 0.1 eV. In a small cell of 72 sites, r²SCAN relaxed each defect from one or more shaken starts with no symmetry, and the lowest end was searched for lower electronic and magnetic states in each functional but LAK, which is run without spin, and only where r²SCAN finds no moment. A moment that gains under 0.01 eV is dropped. That form, and up to two within 0.2 eV of it, were then relaxed with their symmetry held in a large cell of 192 sites at the crystal's own lattice, which chose between them. The resistivity is that of a lone defect in the infinite metal, to all orders in the large cell's self-consistent potential (on 3×3×3 k-points), and is averaged over its equivalent sites and orientations. One at.% is one defect for each 100 of the crystal's atoms. At the Si site and the Rh site 4c (number 2), a separate search in that small cell began with the guest in holes beside the empty site, or in the place of an unlike neighbour that had moved onto it. A few of its lowest new ends were further starts, and were ranked in the large cell too. One is taken if it's lower by about 0.02 eV or more. PBEsol, RPBE and LAK take the same structure, scaled to their own volume of the crystal. It's the cold, dilute limit, with no phonons, clusters or Kondo effect, and with no spin–orbit coupling unless that is named.", "our tests": "In our r²SCAN tests on about ten symmetric defects in six good metals, a denser mesh or a smearing of 0.04 eV changed the resistivity by at most 2%, and a cell of half the size by at most 4% (or 5% for one very weak scatterer). On 28 impurities' places, about twice as many fresh starts of the same kinds found nothing lower by more than about 0.01 eV, but other kinds of start often did. The functionals' spread is no bound on the error. Every guest between the sites also had a separate search, which began with it in a host atom's place. That found a lower form for about one in twelve, all in compounds, and their records give that form or tell of it. About half of all the guests between the sites also had a wider search in VASP, which led to a form lower than ours for about 4% of them, so some of the rest probably have one too. Where H, B, C, N, O, F, P, S, Cl or Ar stands for a host atom, it was also searched from farther off that site. That found a lower form or pair at about one site in five, as their records say. Other guests had that search only in a few roomy hosts. About 600 of the searched sites also had a wider search in VASP, which led to a still lower form or pair at about 4% of them, so some of the rest probably have one too.", "lab check": "This method passed its lab check on elemental metals. The main method differed from the measured residual resistivities of 67 solutes and vacancies, in 12 elemental metals, by 30% on average, where our limit for passing is 35%. The 6 vacancies were off by a factor of 1.6 on average (5 too high), and the 12 solutes in cobalt by a factor of 1.6 on average (11 too low). The worst was a magnetic solute, too low by a factor of 4.9 in r²SCAN, but within a quarter in three other functionals. The main method differed from 6 less certain values, among them Ru's only two, by a factor of 2.3 on average. We found no measurement for Rh, Ir or a compound.", "host": {"formula": "Rh2Si", "structure": "space group Pnma", "space group": "Pnma (62)", "a, b and c in r²SCAN, Å": [5.46, 3.926, 7.361]}, "defects": [{"defect": "C between the sites", "the added resistivity in the dilute limit, in µΩ·cm per at.%, as a mean over directions": {"r²SCAN": 59.6, "PBEsol": 57.2, "RPBE": 59.2, "LAK": 62.4}, "the methods' range, as % of their mean": 9, "that resistivity along each axis, in r²SCAN": {"a": 66.3, "b": 65.5, "c": 46.8}, "that resistivity from the small cell, in r²SCAN": {"relaxed": 60.5}, "the relaxed defect, in r²SCAN": {"nearest atoms' distances from it, Å (and those of their sites in the perfect crystal)": ["1 Si at 1.87 (1.37)", "1 Rh at 1.89 (1.49)", "1 Rh at 2.09 (2.01)", "1 Rh at 2.10 (2.09)", "1 Rh at 2.15 (2.39)", "1 Rh at 2.17 (2.26)"], "largest move of a host atom, Å": 0.55, "swelling of the crystal at a fixed number of sites, Å³, from the stress": 10.1, "Bader charge, e": -1.16, "host atoms' median Bader charges, e": {"Si": 1.02}}, "search": {"starts": 7, "of which ended in this form": 2, "next lowest ends, in r²SCAN": [{"eV higher, in the large cell": 0.05, "nearest atoms": {"Rh": 4, "Si": 2}, "shortest distance, Å": 1.96}, {"eV higher, in the large cell": 0.05, "nearest atoms": {"Rh": 5, "Si": 1}, "shortest distance, Å": 1.93}, {"eV higher, in the small cell": 0.16, "nearest atoms": {"Rh": 4, "Si": 2}, "shortest distance, Å": 1.94}]}}, {"defect": "C bound to a vacancy on the Si site", "the added resistivity in the dilute limit, in µΩ·cm per at.%, as a mean over directions": {"r²SCAN": 37.7, "PBEsol": 35.6, "RPBE": 37.0, "LAK": 40.2}, "the methods' range, as % of their mean": 12, "that resistivity along each axis, in r²SCAN": {"a": 41.6, "b": 41.7, "c": 29.9}, "that resistivity from the small cell, in r²SCAN": {"relaxed": 37.7, "with the host's atoms left on their sites": 23.2}, "the relaxed defect, in r²SCAN": {"nearest atoms' distances from it, Å (and those of their sites in the perfect crystal)": ["1 Rh at 2.00 (1.88)", "1 Rh at 2.00 (2.28)", "1 Rh at 2.05 (2.19)", "1 Rh at 2.08 (2.11)", "1 Rh at 2.11 (2.14)"], "largest move of a host atom, Å": 0.29, "distance from the site's middle, Å": 0.94, "swelling of the crystal at a fixed number of sites, Å³, from the stress": -1.2, "Bader charge, e": -0.53, "host atoms' median Bader charges, e": {"Si": 1.01}}, "search": {"starts": 8, "of which ended in this form": 2, "next lowest ends, in r²SCAN": [{"eV higher, in the large cell": 0.07, "nearest atoms": {"Rh": 5}, "shortest distance, Å": 1.97}, {"eV higher, in the large cell": 0.17, "nearest atoms": {"Rh": 5}, "shortest distance, Å": 2.0}, {"eV higher, in the small cell": 0.22, "nearest atoms": {"Rh": 4}, "shortest distance, Å": 1.97}]}}, {"defect": "C bound to a vacancy on the Rh site 4c (number 1)", "the added resistivity in the dilute limit, in µΩ·cm per at.%, as a mean over directions": {"r²SCAN": 60.0, "PBEsol": 56.9, "RPBE": 59.3, "LAK": 63.4}, "the methods' range, as % of their mean": 11, "that resistivity along each axis, in r²SCAN": {"a": 65.4, "b": 65.6, "c": 49.0}, "that resistivity from the small cell, in r²SCAN": {"relaxed": 60.0, "with the host's atoms left on their sites": 60.1}, "the relaxed defect, in r²SCAN": {"nearest atoms' distances from it, Å (and those of their sites in the perfect crystal)": ["1 Si at 1.86 (1.46)", "2 Rh at 1.98 (1.96)", "1 Rh at 1.98 (1.98)", "1 Rh at 2.01 (1.97)"], "largest move of a host atom, Å": 0.59, "distance from the site's middle, Å": 2.0, "swelling of the crystal at a fixed number of sites, Å³, from the stress": 5.3, "Bader charge, e": -1.11, "host atoms' median Bader charges, e": {"Si": 1.01}}, "search": {"starts": 10, "of which ended in this form": 1, "next lowest ends, in r²SCAN": [{"eV higher, in the small cell": 0.37, "nearest atoms": {"Si": 2, "Rh": 3}, "shortest distance, Å": 1.85}, {"eV higher, in the small cell": 0.57, "nearest atoms": {"Rh": 4}, "shortest distance, Å": 1.89}, {"eV higher, in the small cell": 0.67, "nearest atoms": {"Rh": 4}, "shortest distance, Å": 1.89}]}}, {"defect": "C bound to a vacancy on the Rh site 4c (number 2)", "the added resistivity in the dilute limit, in µΩ·cm per at.%, as a mean over directions": {"r²SCAN": 64.6, "PBEsol": 61.4, "RPBE": 63.8, "LAK": 67.7}, "the methods' range, as % of their mean": 10, "that resistivity along each axis, in r²SCAN": {"a": 71.0, "b": 72.5, "c": 50.4}, "that resistivity from the small cell, in r²SCAN": {"relaxed": 61.5, "with the host's atoms left on their sites": 59.1}, "the relaxed defect, in r²SCAN": {"nearest atoms' distances from it, Å (and those of their sites in the perfect crystal)": ["1 Rh at 1.89 (1.84)", "1 Si at 1.89 (1.61)", "1 Rh at 1.95 (2.00)", "1 Rh at 1.97 (2.00)", "1 Rh at 2.03 (2.04)"], "largest move of a host atom, Å": 0.31, "distance from the site's middle, Å": 1.9, "swelling of the crystal at a fixed number of sites, Å³, from the stress": 4.6, "Bader charge, e": -1.05, "host atoms' median Bader charges, e": {"Si": 1.01}}, "search": {"starts": 9, "of which ended in this form": 1, "next lowest ends, in r²SCAN": [{"eV higher, in the large cell": 0.04, "nearest atoms": {"Si": 2, "Rh": 3}, "shortest distance, Å": 1.85}, {"eV higher, in the large cell": 0.07, "nearest atoms": {"Rh": 4}, "shortest distance, Å": 1.91}, {"eV higher, in the small cell": 0.37, "nearest atoms": {"Si": 1, "Rh": 3}, "shortest distance, Å": 1.91}]}}], "where it sits": {"about": "Each place's energy over the lowest one's, in eV, with any host atom that it replaces returned to the crystal. Vibrations are left out, and this doesn't say how much dissolves. The energies depend on the host's chemical potentials, and are given at the two outer bounds, where one of its own point defects costs nothing. A compound that forms a second phase first can stop an eV or more short of either. A functional is left out if those defects lack it, or if in it they would form by themselves. A place that is lowest at both bounds is lowest at any composition, and otherwise these don't settle it.", "at the bound that is rich in Rh": {"between the sites": {"r²SCAN": 1.76, "PBEsol": 1.67, "RPBE": 1.59}, "bound to a vacancy on the Si site": {"r²SCAN": 0.0, "PBEsol": 0.0, "RPBE": 0.0}, "bound to a vacancy on the Rh site 4c (number 1)": {"r²SCAN": 2.99, "PBEsol": 3.02, "RPBE": 2.71}, "bound to a vacancy on the Rh site 4c (number 2)": {"r²SCAN": 3.33, "PBEsol": 3.32, "RPBE": 2.99}}, "at the bound that is rich in Si": {"between the sites": {"r²SCAN": 0.17, "PBEsol": 0.03, "RPBE": 0.18}, "bound to a vacancy on the Si site": {"r²SCAN": 1.21, "PBEsol": 1.12, "RPBE": 1.2}, "bound to a vacancy on the Rh site 4c (number 1)": {"r²SCAN": 0.0, "PBEsol": 0.0, "RPBE": 0.0}, "bound to a vacancy on the Rh site 4c (number 2)": {"r²SCAN": 0.35, "PBEsol": 0.3, "RPBE": 0.28}}, "halfway between those": {"between the sites": {"r²SCAN": 0.36, "PBEsol": 0.29, "RPBE": 0.29}, "bound to a vacancy on the Si site": {"r²SCAN": 0.0, "PBEsol": 0.0, "RPBE": 0.0}, "bound to a vacancy on the Rh site 4c (number 1)": {"r²SCAN": 0.89, "PBEsol": 0.95, "RPBE": 0.75}, "bound to a vacancy on the Rh site 4c (number 2)": {"r²SCAN": 1.24, "PBEsol": 1.25, "RPBE": 1.04}}}, "series": ["The resistivity of C between the sites in conductors for wiring", "The resistivity of foreign atoms between the sites of Rh2Si", "The resistivity of C in place of an atom in conductors for wiring", "The resistivity of foreign atoms on the Si site of Rh2Si", "The resistivity of foreign atoms on the Rh site 4c (number 1) of Rh2Si", "The resistivity of foreign atoms on the Rh site 4c (number 2) of Rh2Si"], "structures, in r²SCAN": {"crystal": {"primitive vectors, Å": [[0.0, -3.9258, 0.0], [-5.4601, 0.0, 0.0], [0.0, 0.0, -7.3606]], "atoms, Å": ["Si -1.2209 -2.9444 -0.7803", "Si -4.2392 -0.9815 -6.5803", "Si -3.951 -2.9444 -2.9", "Si -1.5091 -0.9815 -4.4607", "Rh -5.319 -0.9815 -1.4412", "Rh -0.1411 -2.9444 -5.9194", "Rh -2.5889 -0.9815 -2.2391", "Rh -2.8712 -2.9444 -5.1215", "Rh -3.5961 -2.9444 -0.5171", "Rh -1.864 -0.9815 -6.8435", "Rh -0.866 -2.9444 -3.1632", "Rh -4.5941 -0.9815 -4.1974"], "supercell, in primitive vectors": [[0, 0, 2], [2, 2, 1], [-2, 2, -1]]}, "C between the sites": {"place in the crystal, Å": [-1.686, -0.157, -1.39], "nearest atoms, from there": ["C 0 0 0", "Si 0.89 1.415 0.827", "Rh -1.061 -0.902 -1.279", "Rh 1.893 -0.884 -0.021", "Rh -0.114 -0.86 1.91", "Rh -1.697 1.08 0.768", "Rh 0.826 1.102 -1.677", "Si 0.509 -2.87 0.602", "Si -2.386 1.178 -1.543", "Si 0.319 -0.844 -3.223", "Rh -0.902 3.148 -0.889", "Si -2.513 -0.823 2.151", "Rh -1.853 -2.763 0.825", "Rh 0.863 -2.801 -1.779", "Rh 1.562 1.124 2.976", "Rh -0.174 3.143 1.93", "Rh -3.648 -0.819 -0.058", "Rh 1.875 3.245 -0.096", "Si 3.237 1.144 -1.516", "Si 2.919 -0.842 2.216", "Rh 3.478 1.162 0.905", "Rh 2.63 -0.834 -2.798", "Rh -1.172 1.134 3.62", "Rh -1.217 1.104 -3.679", "Si -2.406 -2.87 -1.512", "Rh 1.557 -2.799 2.847", "Si 0.191 3.068 -3.06"]}, "C bound to a vacancy on the Si site": {"place in the crystal, Å": [-1.221, -2.944, -0.78], "nearest atoms, from there": ["C -0.345 0.749 -0.446", "Rh -2.108 0.026 0.165", "Rh 0.314 -0.009 -2.231", "Rh -0.56 -1.941 1.286", "Rh -0.573 1.952 1.277", "Rh 1.355 1.928 -0.647", "Rh 1.091 0.002 2.273", "Rh 1.381 -2.036 -0.7", "Rh -1.367 -2.03 -1.468", "Rh -1.355 2.018 -1.617", "Rh 3.069 -0.015 0.267", "Rh -1.625 -0.015 2.989", "Si 2.369 -1.953 1.518", "Si 2.708 -0.01 -2.097", "Si 2.412 1.941 1.562", "Si -2.795 -0.022 -2.129", "Si -2.925 -1.925 1.546", "Si -2.96 1.948 1.55", "Si 0.001 -3.93 -0.009", "Si 0.02 3.966 -0.012", "Si -0.292 -1.953 -3.67", "Si -0.276 1.959 3.676", "Si -0.275 -1.963 3.68", "Si -0.223 1.961 -3.745", "Rh 2.072 -1.951 -3.412", "Rh 2.112 1.959 -3.4", "Rh -4.064 -1.903 -0.622"]}, "C bound to a vacancy on the Rh site 4c (number 1)": {"place in the crystal, Å": [-5.319, -0.981, -1.441], "nearest atoms, from there": ["C 1.77 0 0.932", "Si 0.498 0 2.294", "Si -1.433 2.002 0.619", "Si -1.433 -2.002 0.619", "Rh -1.939 0 1.858", "Rh -0.962 1.967 -1.695", "Rh -0.962 -1.967 -1.695", "Rh 1.803 -1.977 0.886", "Rh 1.803 1.977 0.886", "Rh -2.707 0 -0.796", "Rh 0.764 0 -2.745", "Si 1.391 -1.988 -1.508", "Si 1.391 1.988 -1.508", "Rh 2.746 0 -0.792", "Si -1.601 0 -2.989", "Rh -0.305 2.077 2.836", "Rh -0.305 -2.077 2.836", "Rh 0.013 -3.912 0.035", "Rh 0.013 3.912 0.035", "Rh 3.513 0 1.927", "Rh -3.774 1.945 0.934", "Rh -3.774 -1.945 0.934", "Si -1.69 0 4.345", "Rh 0.699 0 4.615", "Si 1.127 -3.961 2.241", "Si 1.127 3.961 2.241"]}, "C bound to a vacancy on the Rh site 4c (number 2)": {"place of the site that lost its atom, Å": [-3.596, -2.944, -0.517], "nearest atoms, from there": ["C 0.107 -1.892 -0.123", "Si -0.564 1.87 1.286", "Si -0.33 0.038 -2.452", "Si 2.468 0.044 -0.267", "Si -0.725 -1.863 1.574", "Rh -1.691 1.883 -0.846", "Rh -1.724 -1.891 -0.792", "Rh 0.978 1.859 -1.664", "Rh 1.744 -1.91 0.973", "Rh -2.022 0.058 1.926", "Rh 1.763 1.923 1.028", "Rh 0.949 -1.917 -1.82", "Rh 0.661 -0.016 2.746", "Si -3.173 0.025 -0.271", "Rh -2.69 -0.001 -2.625", "Rh 2.729 -0.022 -2.656", "Rh 0.019 3.886 -0.002", "Rh 0.078 -3.924 -0.08", "Rh 3.452 -0.01 1.986", "Rh -1.014 1.956 3.677", "Rh -0.977 1.981 -3.68", "Rh -1.023 -1.968 -3.71", "Rh 3.754 -1.964 -0.933", "Rh 3.747 1.986 -0.934", "Rh -3.767 -1.952 1.054", "Rh -3.776 1.979 1.039", "Rh -1.062 -1.952 3.809", "Si 2.504 -3.962 -0.261", "Si -0.341 -3.979 -2.473"]}}, "run_times": ["r²SCAN relaxation of the perfect crystal in our DFT code (12 atoms): 43 s on 8 vCPUs (AMD EPYC).", "r²SCAN relaxations from several starts, without symmetry, in our DFT code, 7 runs (72 to 73 atoms): 430 to 4,535 s each on 16 vCPUs (AMD EPYC, AMD EPYC 9R45, Intel Xeon, Intel Xeon 6975P-C).", "r²SCAN relaxation in our DFT code, in which at least one calculation stopped for want of memory, 4 runs: 224 to 1,148 s each on 16 vCPUs (AMD EPYC, Intel Xeon).", "r²SCAN relaxation in our DFT code, 4 runs (192 to 193 atoms): 27 to 34 s each on one H100.", "r²SCAN relaxation in our DFT code, 6 runs (192 to 193 atoms): 424 to 2,043 s each on 16 vCPUs (AMD EPYC, Intel Xeon).", "r²SCAN search for lower electronic states in our DFT code, 4 runs (72 to 73 atoms): 663 to 2,052 s each on 16 vCPUs (AMD EPYC, Intel Xeon, Intel Xeon 6975P-C).", "PBEsol stresses of the perfect crystal, for its volume, in our DFT code (12 atoms): 81 s on 8 vCPUs (AMD EPYC).", "PBEsol search for lower electronic states in our DFT code, 4 runs (72 to 73 atoms): 289 to 525 s each on 16 vCPUs (AMD EPYC, AMD EPYC 9R45, Intel Xeon, Intel Xeon 6975P-C).", "RPBE stresses of the perfect crystal, for its volume, in our DFT code (12 atoms): 82 s on 8 vCPUs (AMD EPYC).", "RPBE search for lower electronic states in our DFT code, 4 runs (72 to 73 atoms): 380 to 1,463 s each on 16 vCPUs (AMD EPYC, Intel Xeon, Intel Xeon 6975P-C, Intel Xeon Platinum 8488C).", "r²SCAN residual resistivity in our DFT code, 9 runs (72 to 193 atoms): 286 to 1,765 s each on 16 vCPUs (AMD EPYC, Intel Xeon, Intel Xeon Platinum 8488C).", "PBEsol residual resistivity in our DFT code, 2 runs (192 to 193 atoms): 653 to 951 s each on 16 vCPUs (Intel Xeon 6975P-C).", "RPBE residual resistivity in our DFT code, 3 runs (192 to 193 atoms): 580 to 981 s each on 16 vCPUs (AMD EPYC, Intel Xeon, Intel Xeon 6975P-C).", "LAK stresses of the perfect crystal, for its volume, in our DFT code (12 atoms): 103 s on 8 vCPUs (AMD EPYC).", "LAK residual resistivity in our DFT code, 3 runs (192 to 193 atoms): 576 to 1,501 s each on 16 vCPUs (AMD EPYC, Intel Xeon, Intel Xeon Platinum 8488C).", "r²SCAN single point on the perfect supercell in our DFT code, 2 runs (72 to 192 atoms): 31 to 73 s each on 16 vCPUs (AMD EPYC).", "PBEsol single point on the perfect supercell in our DFT code (192 atoms): 37 s on 16 vCPUs (AMD EPYC).", "RPBE single point on the perfect supercell in our DFT code (192 atoms): 45 s on 16 vCPUs (AMD EPYC).", "r²SCAN stresses of the perfect crystal, for its volume, in our DFT code (12 atoms): 87 s on 8 vCPUs (AMD EPYC).", "r²SCAN residual resistivity in our DFT code, in which at least one calculation stopped for want of memory, 2 runs: 429 to 901 s each on 16 vCPUs (AMD EPYC, Intel Xeon).", "r²SCAN residual resistivity in our DFT code, 2 runs (192 atoms): 43 to 46 s each on one H100.", "PBEsol residual resistivity in our DFT code, in which at least one calculation stopped for want of memory, 2 runs: 334 to 519 s each on 16 vCPUs (AMD EPYC, Intel Xeon).", "PBEsol residual resistivity in our DFT code, 2 runs (192 atoms): 27 to 30 s each on one H100.", "RPBE residual resistivity in our DFT code, in which at least one calculation stopped for want of memory: 664 s on 16 vCPUs (Intel Xeon).", "RPBE residual resistivity in our DFT code (192 atoms): 26 s on one H100.", "LAK residual resistivity in our DFT code, in which at least one calculation stopped for want of memory: 551 s on 16 vCPUs (Intel Xeon).", "LAK residual resistivity in our DFT code (192 atoms): 53 s on one H100."]}